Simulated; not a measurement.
{"formula": "LaAgZn", "space_group": "Pnma", "property": "optical response and colour of a metal", "method": {"name": "r²SCAN", "program": "dft", "known_error": "In our tests on 21 metals, its reflectance near 633 nm missed the measured one by 4 percentage points in the median, but by 19 to 28 in copper, TiN and AuAl₂, and in an earlier test by 38 in VN."}, "notes": ["The spectrum is that of independent particles, without local fields or spin–orbit coupling. The free electrons' damping isn't calculated, but taken as 0.1 eV. The transitions between bands are smeared by 0.1 eV, and their lifetimes, which would smooth peaks and dips, are left out.", "A reflectance is a flat surface's at normal incidence, and the colour is that of its mirror reflection in daylight. They and ε are means over polarisations. The film is free-standing and has that mean ε, and the sunlight is AM1.5G. The sphere is far smaller than the wavelength, and a value for a range is a mean over photon energy.", "r²SCAN puts the filled d bands of Ag too high, so any transitions from them begin too low, in a true metal by some tenths of an eV. r²SCAN misplaces the f levels of La, so the transitions from or to them are unreliable.", "The lowest plasmon is taken as the first energy at which ε₁ rises through zero with an ε₂ under 2, or under 5 if that zero is sharp. The strongest peak of energy loss can lie far higher. Over 8 eV ε₁ often grazes zero, so the plasmon can be many eV wide, and another zero could have counted. Its energy hasn't been tested against measurement."], "caution": "The crystal's structure or ground state is in some doubt; see the notes after the results.", "structure": {"cell": {"a": 7.364, "b": 4.731, "c": 8.008}, "sites": [["La", "4c", 0.007, 0.25, 0.2158], ["Ag", "4c", 0.2917, 0.25, 0.9144], ["Zn", "4c", 0.1973, 0.25, 0.582]], "relaxed_in": "r²SCAN", "starting_structure": "a calculated one from the Alexandria database"}, "values": {"unscreened_plasma_energy_of_free_electrons_eV": 3.34, "least_unscreened_plasma_energy_over_polarisations_eV": 2.82, "polarisation_of_plasmon_and_onset": "along b", "lowest_plasmon_eV": 11.75, "interband_onset_eV": null, "reflectance_percent": {"450 nm": 52, "550 nm": 64, "633 nm": 67, "650 nm": 67}, "permittivity_at_633_nm": {"ε1": -11, "ε2": 13}, "interband_ε2": {"0.5 eV": 116, "0.75 eV": 65, "1 eV": 47, "1.25 eV": 30, "1.5 eV": 22, "2 eV": 13, "3 eV": 7.1, "5 eV": 4.2}, "plasmonic_quality_−ε1/ε2_at_633_nm": 0.81, "colour_CIELAB": {"L*": 84, "a*": 0, "b*": 10, "C*": 10}, "sunlight_absorbed_by_an_opaque_piece_percent": 32, "daylight_through_a_10_nm_film_percent": 36, "width_of_hyperbolic_range_eV": 0.0, "absorption_of_a_small_sphere_in_water_um2_per_um3": {"400 to 700 nm": 28, "700 to 1350 nm": 4.3}, "mean_interband_ε2_from_800_to_2500_nm": 51}, "ground_state": {"method": "r²SCAN", "program": "dft", "energy_above_hull_meV_per_atom": 6, "magnetic_order": "none"}, "notes_on_the_results": {"notes": ["The free electrons' plasma energy is 3.34 eV (2.8 along a, 3.7 along b and 3.5 along c). The plasmon is given for light polarised along b, where the crystal conducts best. That polarisation's ε₁ first rises through zero at 3.62 eV, but with an ε₂ of 5.0 that is too damped to count as a plasmon. The lowest zero that is sharp, or has little loss, is the plasmon at 11.75 eV.", "Up to 8 eV, the mean ε₂ of the transitions between bands has a local peak of 6.9 at 5.7 eV. For light polarised along b, the ε₂ of the transitions between bands is already over 1 at 0.3 eV, the lowest energy that is looked at, so no onset is given. A clear window, in which it stays under 1 just above the plasmon, is looked for only where the plasmon lies under 5 eV.", "At 633 nm, depending on the polarisation, it reflects 69% along a, 62% along b and 70% along c, a contrast of 8 points.", "Between 0.5 and 5 eV, a small sphere of it in water absorbs with its most prominent peak at 4.64 eV, where its cross-section for each volume is 86 μm² per μm³ and ε is −2.7 + 3.8i for the polarisation that absorbs most. The sphere's plasmon needs ε₁ near −3.5 and a small ε₂.", "From 3.63 eV to 4.32 eV, ε₁ is negative for one polarisation and positive for another, and that is the widest of several such stretches. But to count as hyperbolic it has to be larger in size than ε₂ in both, and no such range is 0.05 eV wide. Within that stretch it comes nearest at 3.88 eV, where ε is −3.5 + 7.6i along a, 1.0 + 5.8i along b and −0.25 + 6.6i along c.", "The remaining notes are on the crystal's structure and ground state.", "The crystal lies 6 meV per atom above another structure of this formula, one built by analogy with a form of CeAgGa, in space group Imm2."]}, "run_times": {"this_property": ["r²SCAN single point with independent-particle optics (12 atoms, 224 k-points, 112-point k-mesh for the optics, 213 bands, k·p interpolation between the k-points): 4.0 min on 4 vCPUs (Intel Xeon)."]}}